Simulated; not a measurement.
{"formula": "C5H3NO3S", "space_group": "Pna2_1", "property": "effective masses", "method": {"name": "r²SCAN+rVV10 without spin–orbit coupling or phonons, as the bare bands' conductivity masses, averaged over each edge's carriers at 300 K", "program": "The DFT code and BoltzTraP2 26.3.1"}, "notes": ["A carrier's mass is the harmonic mean over directions.", "The distance to the next band is the least at one k-point, among the states within 0.1 eV of the edge.", "A density-of-states mass gives the effective density of states at 300 K, and can lie under the conductivity mass where a band isn't parabolic.", "Coordinates of k are in the reciprocal axes of the conventional cell.", "The remaining notes are on the crystal's structure and ground state.", "In a crystal of molecules, the gap in r²SCAN+rVV10 was typically 35 to 45% narrower than by G₀W₀ in our tests."], "values": {"electron_mass_mₑ": 9.6, "electron_masses_by_direction_mₑ": {"along a": 6.8, "along b": 9.2, "along c": 18}, "electron_density_of_states_mass_mₑ": 11, "effective_density_of_conduction_states_at_300_K_per_cm3": 8.8e+20, "conduction_bottom_at": "near k = (0, 0, 0.25)", "distance_to_the_next_conduction_band_eV": 0.0, "hole_mass_mₑ": 6.8, "hole_masses_by_direction_mₑ": {"along c": 3.2, "along b": 13, "along a": 18}, "hole_density_of_states_mass_mₑ": 5.1, "effective_density_of_valence_states_at_300_K_per_cm3": 2.9e+20, "valence_top_at": "Γ", "distance_to_the_next_valence_band_eV": 0.0}, "structure": {"cell": {"a": 11.252, "b": 13.846, "c": 3.758}, "sites": [["C", "4a", 0.0349, 0.114, 0], ["C", "4a", 0.096, 0.2038, 0.08], ["C", "4a", 0.1591, 0.3698, 0.1177], ["C", "4a", 0.2044, 0.2133, 0.2512], ["C", "4a", 0.2415, 0.3095, 0.274], ["H", "4a", 0.0725, 0.0488, 0.1252], ["H", "4a", 0.1779, 0.8353, 0.8986], ["H", "4a", 0.2541, 0.152, 0.3513], ["O", "4a", 0.0518, 0.8903, 0.3046], ["O", "4a", 0.0983, 0.515, 0.8991], ["O", "4a", 0.2532, 0.511, 0.2449], ["N", "4a", 0.1706, 0.472, 0.0862], ["S", "4a", 0.0371, 0.3126, 0.946]], "relaxed_in": "r²SCAN+rVV10", "starting_structure": "a measured one from the Crystallography Open Database"}, "ground_state": {"method": "r²SCAN+rVV10", "program": "dft", "energy_above_hull_meV_per_atom": 523, "magnetic_order": "none"}, "notes_on_the_results": {"on_the_method": {"known_error": "We have no test on crystals of molecules or on bands as narrow as its electrons' and holes', whose masses depend strongly on the functional, and whose real carriers often hop as small polarons."}}, "run_times": {"this_property": ["r²SCAN+rVV10 single point with band energies, 6 runs (52 atoms, 20 k-points): from 12 s (bands at 1 k-point) to 89 s (bands at 320 k-points) on 16 vCPUs, summing to 4.5 min.", "BoltzTraP2, band interpolation and Boltzmann transport (52 atoms, 8 bands, 273 irreducible k-points): 4 s on 4 vCPUs (AMD EPYC).", "Together these used 72 vCPU-minutes."]}}